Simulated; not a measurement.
{"formula": "Sr2Pd4In3", "space_group": "Cmce", "property": "plasma frequency and Fermi velocity", "method": {"name": "r²SCAN", "program": "The DFT code and BoltzTraP2 26.3.1", "known_error": "In our tests on 28 metals, its plasma frequencies missed the measured ones by 13% in the median and were mostly too high, most of all in the magnets Fe and FeSn, at 1.7 and 2.6 times the measured."}, "notes": ["BoltzTraP2 interpolated the bands from 4707 irreducible k-points. The sums over the Fermi surface are at 300 K, without spin–orbit coupling. The plasma frequency is Drude's, unscreened. All electrons are taken to have one mean free path λ, which isn't calculated. Correlations that make electrons heavier are left out."], "values": {"plasma_frequency_eV": 3.61, "rms_fermi_velocity_1e5_m_per_s": 4.89, "resistivity_times_mean_free_path_1e-16_ohm_m2": 20.2, "lowest_plasma_frequency_eV": 3.4, "highest_plasma_frequency_eV": 3.95, "resistivity_times_mean_free_path_along_best_axis_1e-16_ohm_m2": 17.2, "resistivity_times_mean_free_path_along_worst_axis_1e-16_ohm_m2": 22.5}, "structure": {"cell": {"a": 6.141, "b": 16.696, "c": 7.682}, "sites": [["Sr", "8f", 0, 0.1036, 0.4165], ["Pd", "8e", 0.25, 0.4303, 0.25], ["Pd", "8f", 0, 0.1721, 0.0168], ["In", "4a", 0, 0, 0], ["In", "8e", 0.25, 0.2661, 0.25]], "relaxed_in": "r²SCAN", "starting_structure": "a calculated one from the Alexandria database"}, "ground_state": {"method": "r²SCAN", "program": "dft", "energy_above_hull_meV_per_atom": 31, "magnetic_order": "none"}, "notes_on_the_results": {"notes": ["The plasma frequency is 3.95 eV along c, 3.44 along b and 3.40 along a, with a root mean square of 3.61. On their own k-mesh, these sums have 0.46 states per eV and atom at the Fermi level.", "The resistivity times λ is 17.2 × 10⁻¹⁶ Ω m² along c, 21.7 along b and 22.5 along a, with a harmonic mean of 20.2."]}, "run_times": {"this_property": ["r²SCAN single point with band energies, 18 runs (18 atoms, 120 k-points): from 8 s (bands at 42 k-points) to 98 s (bands at 320 k-points) on 16 vCPUs, summing to 17 min.", "BoltzTraP2, band interpolation and Boltzmann transport, 5 runs (18 atoms, 7 bands): from 3 s (42 irreducible k-points) to 19 s (1,670 irreducible k-points) on 4 vCPUs (AMD EPYC), summing to 36 s.", "BoltzTraP2, band interpolation and Boltzmann transport (18 atoms, 7 bands, 4,707 irreducible k-points): 2.2 min on 32 vCPUs (AMD EPYC).", "Together these used 5.8 vCPU-hours."]}}